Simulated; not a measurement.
{"formula": "C8H8K2O8Zn", "space_group": "C2/c", "property": "band gap", "method": {"name": "HSE06, without phonons or spin–orbit coupling, but for the values that name the coupling", "program": "dft"}, "notes": ["HSE06's band edges were sought on its k-mesh, at points where the ground state's bands lie at or near their edges, and where its own levels pointed to a narrower gap. So a place that symmetry doesn't fix is usually taken from those bands, and is only rough.", "Coordinates of k are in the reciprocal axes of the conventional cell."], "structure": {"cell": {"a": 9.197, "b": 21.076, "c": 7.4, "beta": 124.32}, "sites": [["K", "4e", 0, 0.0338, 0.25], ["K", "4e", 0, 0.4511, 0.25], ["Zn", "4e", 0, 0.8621, 0.25], ["H", "8f", 0.1108, 0.3574, 1.0013], ["H", "8f", 0.121, 0.3018, 0.4721], ["H", "8f", 0.1588, 0.3119, 0.8434], ["H", "8f", 0.1659, 0.2075, 0.2969], ["C", "8f", 0.0963, 0.356, 0.8443], ["C", "8f", 0.1773, 0.1728, 0.5729], ["C", "8f", 0.199, 0.4116, 0.8396], ["C", "8f", 0.2482, 0.2151, 0.4745], ["O", "8f", 0.09, 0.1997, 0.6379], ["O", "8f", 0.1344, 0.446, 0.6754], ["O", "8f", 0.1451, 0.0783, 0.9888], ["O", "8f", 0.2048, 0.1145, 0.5849]], "relaxed_in": "r²SCAN+rVV10", "starting_structure": "a measured one from the Crystallography Open Database"}, "values": {"band_gap_eV": 6.55, "gap_type": "indirect", "valence_top_at": "zone-boundary point k = (0.5, 0.5, −0.5)", "conduction_bottom_at": "near k = (0.06, 1, 0.42)", "least_direct_gap_eV": 6.6, "least_direct_gap_at": "near k = (0.86, 0, −0.42)", "band_gap_with_spin_orbit_eV": 6.55}, "ground_state": {"method": "r²SCAN+rVV10", "program": "dft", "energy_above_hull_meV_per_atom": 89, "band_gap_eV": 5.22, "magnetic_order": "none"}, "notes_on_the_results": {"notes": ["Spin–orbit coupling doesn't change the gap in r²SCAN on this structure, and so is taken not to change HSE06's."], "on_the_method": {"known_error": "In our tests on 19 crystals other than halides to which it gave over 6 eV, HSE06 missed the measured gap, mostly an edge of absorption, by 0.65 eV on average, and was usually too narrow."}}, "run_times": {"this_property": ["HSE06 single point with band energies (54 atoms, 12 k-points, bands at 5 k-points): 33 s on 16 vCPUs (AMD EPYC).", "r²SCAN single point, 2 runs (54 atoms): 9 s (20 k-points) and 16 s (72 k-points) on 16 vCPUs (AMD EPYC).", "r²SCAN single point with band energies, 3 runs (54 atoms, 20 k-points): from 16 s (bands at 30 k-points) to 21 s (bands at 55 k-points) on 16 vCPUs (AMD EPYC), summing to 56 s.", "r²SCAN+SOC single point with band energies (54 atoms, 20 k-points, with a search for the band edges over many further k-points): 30 s on 16 vCPUs (AMD EPYC).", "Together these used 38 vCPU-minutes.", "Of these, the runs added for a study of the band edges with spin–orbit coupling (methods run: r²SCAN, r²SCAN+SOC) used 30 vCPU-minutes.", "A calculation may also rest on runs that weren't added for it."]}}